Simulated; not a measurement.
{"formula": "BaZn2GaAl", "space_group": "I-4m2", "property": "Bader charges", "method": {"name": "r²SCAN, with Bader's analysis of the density", "program": "our DFT code", "known_error": "In our tests on over 100 crystals, our DFT code's and VASP's mean charges of an element differed by 0.01 e in the median, and by about 0.3 e at most, in perchlorates, where our DFT code's match a calculation with all the electrons."}, "notes": ["A Bader charge is not an oxidation state: in a salt it's usually smaller, and in an alloy it also counts how the atoms share the space.", "Our own script averages the atoms' charges, and gives any maximum of the density on a bond between two like atoms of a non-metal or metalloid to those atoms.", "Electrons between the atoms, as in an electride, count as an atom's unless the density has a maximum there."], "structure": {"cell": {"a": 4.389, "c": 11.448}, "sites": [["Ba", "2a", 0, 0, 0], ["Zn", "4e", 0, 0, 0.3803], ["Ga", "2c", 0, 0.5, 0.25], ["Al", "2d", 0, 0.5, 0.75]], "relaxed_in": "r²SCAN", "starting_structure": "a calculated one from the Alexandria database"}, "values": {"mean_charges_e": {"Ba": 1.19, "Zn": -0.65, "Ga": -0.36, "Al": 0.46}, "mean_basin_volumes_Å3": {"Ba": 26.1, "Zn": 22.0, "Ga": 22.2, "Al": 18.0}}, "ground_state": {"method": "r²SCAN", "program": "our DFT code", "energy_above_hull_meV_per_atom": 51, "magnetic_order": "none"}, "run_times": {"this_property": ["Our DFT code, r²SCAN single point with Bader charges (5 atoms, 864 k-points): 20 s on 4 vCPUs (AMD EPYC)."]}}